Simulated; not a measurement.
{"formula": "WCoP", "space_group": "Pnma", "property": "plasma frequency and Fermi velocity", "method": {"name": "r²SCAN", "program": "The DFT code and BoltzTraP2 26.3.1", "known_error": "In our tests on 28 metals, its plasma frequencies missed the measured ones by 13% in the median and were mostly too high, most of all in the magnets Fe and FeSn, at 1.7 and 2.6 times the measured."}, "notes": ["BoltzTraP2 interpolated the bands from 620 irreducible k-points. The sums over the Fermi surface are at 300 K, without spin–orbit coupling. The plasma frequency is Drude's, unscreened. All electrons are taken to have one mean free path λ, which isn't calculated. Correlations that make electrons heavier are left out.", "The remaining notes are on the crystal's structure and ground state.", "r²SCAN puts the magnetic metals Cr, Fe and Co too low in energy beside many of their compounds, so one that has been made can seem unstable, most of all where that element is among its competing phases."], "values": {"plasma_frequency_eV": 2.61, "rms_fermi_velocity_1e5_m_per_s": 2.94, "resistivity_times_mean_free_path_1e-16_ohm_m2": 22.1, "lowest_plasma_frequency_eV": 1.81, "highest_plasma_frequency_eV": 3.11, "resistivity_times_mean_free_path_along_best_axis_1e-16_ohm_m2": 14.8, "resistivity_times_mean_free_path_along_worst_axis_1e-16_ohm_m2": 43.9}, "structure": {"cell": {"a": 5.751, "b": 3.732, "c": 6.679}, "sites": [["W", "4c", 0.0333, 0.25, 0.1682], ["Co", "4c", 0.1396, 0.25, 0.569], ["P", "4c", 0.2681, 0.25, 0.8786]], "relaxed_in": "r²SCAN", "starting_structure": "a calculated one from the Materials Project"}, "ground_state": {"method": "r²SCAN", "program": "dft", "energy_above_hull_meV_per_atom": 7, "magnetic_order": "none"}, "notes_on_the_results": {"notes": ["The plasma frequency is 3.11 eV along b, 2.75 along c and 1.81 along a, with a root mean square of 2.61.", "The resistivity times λ is 14.8 × 10⁻¹⁶ Ω m² along b, 22.0 along c and 43.9 along a, with a harmonic mean of 22.1."]}, "run_times": {"this_property": ["r²SCAN single point with band energies, 5 runs (12 atoms, 320 k-points): from 8 s (bands at 105 k-points) to 19 s (bands at 320 k-points) on 16 vCPUs, summing to 82 s.", "BoltzTraP2, band interpolation and Boltzmann transport, 3 runs (12 atoms, 8 bands): from 4 s (105 irreducible k-points) to 4 s (620 irreducible k-points) on 4 vCPUs (Intel Xeon), summing to 12 s.", "Together these used 23 vCPU-minutes."]}}